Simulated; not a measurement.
{"material": "amorphous La₆₁Nb₃₉ oxide", "nominal_atomic_percent": {"La": 21.11, "Nb": 13.49, "O": 65.4}, "how_its_cells_were_made": "The learned potential PET-MAD-S 1.6 cooled 6 melts of about 99 atoms (starting temperature 3700 to 4400 K) at 81 to 97 K/ps, with its pressure corrected to DFT's, to 45% of their starting temperature, and then to 300 K in a few ps. VASP, in r²SCAN+rVV10 without spin, then relaxed each glass's atoms and volume at 0 K. Springs kept the hot anions from pairing. So fast a quench leaves more disorder than a real glass has, and the composition may really crystallise or unmix.", "cell": "Number 4 of 6. One cell's values scatter about the glass's.", "atoms_in_the_cell": {"La": 21, "Nb": 13, "O": 64}, "structure": {"method": "A learned potential's quench, last relaxed in r²SCAN+rVV10 by our DFT code.", "cubic_cell_side_angstrom": 11.398, "positions_angstrom": {"La": [[5.61, 5.37, 0.93], [4.36, 7.82, 9.36], [6.65, 2.23, 6.7], [10.76, 3.2, 0.92], [2.46, 2.3, 5.9], [4.15, 11.01, 4.13], [6.89, 2.25, 10.85], [8.13, 1.99, 3.01], [2.03, 10.21, 0.55], [9.83, 7.06, 10.81], [6.05, 5.76, 5.02], [9.37, 10.75, 0.72], [8.45, 10.06, 4.44], [0.81, 9.9, 6.28], [2.5, 4.89, 3.24], [0.19, 7.84, 3.33], [0.71, 1.56, 9.16], [10.52, 3.99, 5.02], [9.41, 7.3, 6.58], [7.44, 10.48, 8.95], [1.62, 5.68, 7.57]], "Nb": [[6.62, 5.4, 8.3], [6.18, 8.83, 6.36], [5.15, 2.77, 3.4], [9.39, 4.22, 8.32], [1.81, 6.14, 11.39], [10.99, 9.89, 9.5], [3.01, 7.54, 5.35], [9.85, 1.04, 6.64], [0.27, 0.48, 3.21], [8.92, 5.9, 2.47], [3.12, 3.65, 10.1], [3.93, 0.15, 9.0], [5.89, 9.93, 0.98]], "O": [[7.48, 7.79, 5.2], [0.52, 0.75, 1.29], [10.78, 11.14, 7.8], [8.34, 0.84, 7.87], [10.73, 0.09, 5.21], [7.9, 5.31, 6.71], [8.88, 1.83, 0.77], [5.59, 0.99, 8.77], [9.34, 3.99, 2.87], [0.46, 6.14, 10.07], [6.65, 3.38, 4.52], [3.25, 5.05, 0.76], [1.07, 7.39, 5.72], [9.04, 5.22, 0.66], [4.7, 1.8, 5.27], [5.37, 9.65, 7.97], [10.67, 5.2, 7.24], [5.45, 4.34, 7.35], [7.26, 9.85, 2.22], [2.52, 7.27, 3.5], [3.55, 5.69, 5.48], [8.38, 1.07, 5.25], [3.27, 2.64, 3.33], [8.7, 5.93, 9.01], [5.83, 1.06, 2.91], [9.14, 3.0, 6.78], [9.05, 9.21, 10.08], [4.05, 10.17, 10.3], [11.31, 9.17, 11.29], [0.87, 10.01, 2.74], [11.33, 2.38, 3.28], [6.13, 10.42, 5.33], [6.84, 11.2, 11.26], [7.99, 9.33, 7.04], [7.13, 6.13, 2.73], [3.09, 1.44, 10.07], [4.95, 7.96, 5.12], [11.03, 8.51, 8.2], [2.79, 0.33, 7.51], [4.8, 4.77, 3.13], [9.95, 6.15, 4.16], [5.92, 5.98, 9.96], [0.69, 5.81, 1.52], [9.72, 0.01, 2.89], [2.46, 3.35, 8.31], [10.29, 0.2, 10.2], [10.32, 8.86, 5.04], [4.22, 10.27, 1.82], [4.89, 3.45, 10.62], [1.49, 3.38, 11.0], [1.79, 0.52, 4.43], [5.84, 8.3, 0.18], [2.87, 9.5, 5.36], [6.32, 3.2, 1.62], [3.02, 7.54, 7.47], [9.62, 7.59, 1.84], [0.09, 2.1, 6.89], [6.03, 7.1, 7.54], [2.99, 5.56, 9.67], [10.34, 3.33, 9.61], [7.53, 3.59, 8.91], [1.37, 10.6, 9.6], [1.33, 4.25, 5.28], [2.54, 7.82, 11.39]]}}, "density": {"method": "The volume that VASP's r²SCAN+rVV10 gave after the learned potential's quench.", "known_error": "It was 4% from the measured density (root mean square) in 45 oxide glasses and dense films.", "g_per_cm3": 5.77}, "thermal_conductivity": {"method": "Calculated by the harmonic theory of Allen and Feldman, in r²SCAN+rVV10 without spin, by our plane-wave PAW DFT code. That relaxed the cell's atoms again at its volume, to 0.003 eV/Å, and found its force constants by perturbation theory, at 500 eV and Γ. They were interpolated to 4×4×4 wavevectors, with the long-ranged forces of the Born charges. A mode's diffusivity sums its couplings to the others by the heat flux, and we gave that sum's delta function a Gaussian's standard deviation of 0.96 meV, which is four spacings of the lower half of the modes. The modes have Bose–Einstein statistics, and the structure is frozen at every temperature. Anharmonicity, the long free paths of sound waves, any electrons' heat and a film's interfaces are left out.", "known_error": "It usually reads low, and it failed its check on films. For about 55 bulk oxide glasses at room temperature, it gave a median 0.8 of the measured value, and 0.65 to 1.1 for eight in ten. About a quarter of those were measured as diffusivities, which we multiplied by our own heat capacities. For 19 oxide and nitride films the median was 0.8 too, but that range was 0.5 to 1.6, and it predicted the changes between one laboratory's films no better than assuming none. In–Zn and In–Ga–Zn oxides read 0.45 to 0.75, and no oxide of Hf or Zr could be checked. Other temperatures are nearly unchecked, and the cold values can be much lower still, as Si₃N₄'s was at 100 K.", "at_300_k_w_per_m_k": 0.721, "along_x_y_and_z_at_300_k_w_per_m_k": [0.719, 0.735, 0.709], "by_temperature_w_per_m_k": {"100 K": 0.391, "150 K": 0.518, "200 K": 0.61, "250 K": 0.675, "300 K": 0.721, "400 K": 0.778, "500 K": 0.809, "600 K": 0.828}}, "dielectric_response": {"method": "Perturbation theory in r²SCAN+rVV10 by our DFT code, on a shifted 2×2×2 mesh, with the ions' part from the harmonic modes at Γ. One soft mode can dominate that part in a cell.", "known_error": "These weren't themselves checked against measurements. In 356 oxide cells both constants were a median 2% above those of a method in VASP, whose static constant erred by about 25% against measured oxides. That one was 1.6 to 1.8 times too high for five of nine films with much La or Zr, and only 0.4 to 0.6 of the four highest measured constants, those of Nb₂O₅, SrTa₂O₆, LaLuO₃ and a bismuth borate.", "electronic_dielectric_constant": 4.38, "static_dielectric_constant": 24.3, "mean_born_charges_e": {"La": 4.27, "Nb": 5.44, "O": -2.51}}, "run_times": ["r²SCAN+rVV10 relaxation, perturbation theory with a field and Allen–Feldman sums in our DFT code (98 atoms): 756 s on 16 vCPUs (AMD EPYC)."]}